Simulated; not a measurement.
{"formula": "CaYPtGa", "space_group": "Amm2", "property": "Bader charges", "method": {"name": "r²SCAN, with Bader's analysis of the density", "program": "our DFT code", "known_error": "In our tests on over 100 crystals, our DFT code's and VASP's mean charges of an element differed by 0.01 e in the median, and by about 0.3 e at most, in perchlorates, where our DFT code's match a calculation with all the electrons."}, "notes": ["A Bader charge is not an oxidation state: in a salt it's usually smaller, and in an alloy it also counts how the atoms share the space.", "Our own script averages the atoms' charges, and gives any maximum of the density on a bond between two like atoms of a non-metal or metalloid to those atoms.", "Electrons between the atoms, as in an electride, count as an atom's unless the density has a maximum there.", "The values leave out spin–orbit coupling."], "structure": {"cell": {"a": 4.102, "b": 4.015, "c": 11.468}, "sites": [["Ca", "2a", 0, 0, 0], ["Y", "2b", 0.5, 0, 0.2907], ["Pt", "2a", 0, 0, 0.7276], ["Ga", "2b", 0.5, 0, 0.5838]], "relaxed_in": "r²SCAN", "starting_structure": "a calculated one from the Alexandria database"}, "values": {"mean_charges_e": {"Ca": 1.34, "Y": 1.65, "Pt": -2.05, "Ga": -0.94}, "mean_basin_volumes_Å3": {"Ca": 14.5, "Y": 17.4, "Pt": 34.2, "Ga": 28.3}}, "ground_state": {"method": "r²SCAN", "program": "our DFT code", "energy_above_hull_meV_per_atom": 70, "magnetic_order": "none"}, "run_times": {"this_property": ["Our DFT code, r²SCAN single point with Bader charges (4 atoms, 2,304 k-points): 54 s on 4 vCPUs (AMD EPYC)."]}}